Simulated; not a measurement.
{"formula": "CrIrI6", "space_group": "C2", "property": "magnetic ordering temperature, exchange couplings and magnons", "method": {"name": "r²SCAN+U+rVV10 (U = 1 eV on Cr) fit to collinear orders' energies, with a classical Monte Carlo", "program": "The DFT code and UppASD 6.0.2", "known_error": "On oxides and fluorides with a U it was mostly too low, and came within a quarter of the measured ordering temperature for 7 of 9 in our first test but only 1 of 11 in a second, where it gave 0.1 to 2 times the measured one, and it was far too high for a ferromagnetic iodide."}, "notes": ["These values belong to the calculated collinear order, which may well not be the real one, and another order would have others.", "The couplings are from the energies of collinear orders, with the relaxed crystal held. 16 runs were made, in cells of up to 32 atoms. The k-meshes have 20 to 50 points.", "The Curie–Weiss temperature is much rougher than an ordering temperature, and can have the wrong sign where couplings compete.", "A coupling's neighbours are the number of such pairs that an atom of its first site has, on average.", "With the same couplings, quantum spins S would have mean-field and Curie–Weiss temperatures (S + 1)/S times as large as these classical ones.", "With a U the couplings and magnons may still be too strong. Classical spins order too low, which can hide that in the temperature.", "The values leave out spin–orbit coupling.", "The remaining notes are on the crystal's structure and ground state.", "In our tests on five chlorides and bromides, the gap in r²SCAN with a U was up to 1.5 eV too narrow.", "r²SCAN+U+rVV10 can choose the wrong magnetic order, or give one to a crystal that really has none."], "caution": "Some of these results are doubtful; see the notes after them.", "structure": {"cell": {"a": 6.857, "b": 11.869, "c": 6.95, "beta": 108.1}, "sites": [["Cr", "2a", 0, 0, 0], ["Ir", "2a", 0, 0.3332, 0], ["I", "4c", 0.2209, 0.1698, 0.2351], ["I", "4c", 0.2438, 0.4892, 0.2324], ["I", "4c", 0.2467, 0.3408, 0.7681]], "relaxed_in": "r²SCAN+U+rVV10 (U = 1 eV on Cr)", "starting_structure": "a calculated one from the Open Quantum Materials Database"}, "values": {"curie_temperature_K": 9.4, "mean_field_temperature_K": 16, "curie_weiss_temperature_K": 16, "model_keeps_the_order": true, "magnon_bandwidth_meV": null, "mean_spins_with_what_they_induce_μB": {"Cr": 3.0}, "chief_couplings": [{"pair": "Cr–Cr", "distance_Å": 6.85, "neighbours": 2, "J_meV": 0.65}, {"pair": "Cr–Cr", "distance_Å": 6.85, "neighbours": 4, "J_meV": 0.63}, {"pair": "Cr–Cr", "distance_Å": 6.95, "neighbours": 2, "J_meV": 0.44}, {"pair": "Cr–Cr", "distance_Å": 8.11, "neighbours": 2, "J_meV": -0.45}, {"pair": "Cr–Cr", "distance_Å": 8.97, "neighbours": 4, "J_meV": 0.06}]}, "ground_state": {"method": "r²SCAN+U+rVV10", "program": "dft", "energy_above_hull_meV_per_atom": 11, "magnetic_order": "ferromagnetic", "kind_of_order_is_decided_in_this_method": false}, "notes_on_the_results": {"notes": ["They are fitted to E = −Σ J e·e over pairs of unit vectors, so a positive J favours parallel spins. There are 5 couplings, out to 9.0 Å, which take in those of longer bonds. The fit misses the energies by 0.06 meV per spin, where those energies span 3.6 meV per spin. So large a misfit could hide weak couplings that matter, so the results are rough.", "All of one atom's couplings add up to: Cr +4.03 meV.", "Cooled in UppASD, the model ends in a spiral with a period of about 47 Å, 0.02 meV per spin below this order. That gain is only 1.0% of the cooled state's energy. In that state the Cr–Cr pairs at 6.95 Å that are parallel in this order have a mean cosine of +0.77, and the Cr–Cr pairs at 8.11 Å that are parallel in this order have a mean cosine of +0.50. That is so near to this order that it counts as the same.", "Since this order isn't stable in the model, it has no magnons.", "The remaining notes are on the crystal's structure and ground state.", "The magnetic order is undecided, since the lowest states are too close to rank with confidence.", "The gap depends on the order: in r²SCAN+U+rVV10 and on the same k-points, another state, with opposed spins and no net moment, has a gap that is 0.13 eV wider."]}, "run_times": {"this_property": ["r²SCAN+U+rVV10 single point, 16 runs (spin-polarised): from 21 s (32 atoms, 24 k-points) to 76 s (32 atoms, 20 k-points) on 16 vCPUs, summing to 11 min.", "UppASD, classical Heisenberg Monte Carlo temperature scan with the model's ground state (1 spin and 7 couplings per cell, supercells of some thousands of spins): 4.7 min on 16 vCPUs (AMD EPYC).", "Together these used 4.2 vCPU-hours."]}}